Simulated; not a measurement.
{"formula": "SrCaAu4Sn2", "space_group": "R-3m", "property": "electric field gradients and quadrupole couplings", "method": {"name": "r²SCAN", "program": "dft", "known_error": "These runs use's own PAW data, which differ from the ground state's."}, "notes": ["The gradients are for atoms at rest. Vzz is the tensor's principal value of largest size. A coupling is the size of eQVzz/h, for the isotope's tabulated quadrupole moment Q (Stone, IAEA, INDC(NDS)-0833, 2021). A site's number counts its element's sites in the structure's order.", "Spin–orbit coupling is left out, which can move the gradients at and beside Au and Sn. In our tests it moved some heavy elements' by next to nothing, and Bi's in Bi₂Se₃ by over half."], "caution": "Some of these results are doubtful; see the notes after them.", "values": {"sites": {"Sr": {"Vzz_1e21_V_per_m2": -0.12, "asymmetry": 0.0, "isotope": "87Sr", "quadrupole_coupling_size_MHz": 0.91, "highest_NQR_line_MHz": 0.152}, "Ca": {"Vzz_1e21_V_per_m2": 0.16, "asymmetry": 0.0, "isotope": "43Ca", "quadrupole_coupling_size_MHz": 0.155, "highest_NQR_line_MHz": 0.033}, "Au1": {"Vzz_1e21_V_per_m2": -2.96, "asymmetry": 0.0, "Vzz_axis": "along c (towards a neighbouring Sn)", "isotope": "197Au", "quadrupole_coupling_size_MHz": 39.2, "highest_NQR_line_MHz": 19.6}, "Au2": {"Vzz_1e21_V_per_m2": 19.6, "asymmetry": 0.0, "Vzz_axis": "along c (towards a neighbouring Ca)", "isotope": "197Au", "quadrupole_coupling_size_MHz": 259, "highest_NQR_line_MHz": 129}, "Sn": {"Vzz_1e21_V_per_m2": 2.47, "asymmetry": 0.0}}}, "structure": {"cell": {"a": 4.904, "c": 26.599}, "sites": [["Sr", "3a", 0, 0, 0], ["Ca", "3b", 0, 0, 0.5], ["Au", "6c", 0, 0, 0.1285], ["Au", "6c", 0, 0, 0.3909], ["Sn", "6c", 0, 0, 0.2447]], "relaxed_in": "r²SCAN", "starting_structure": "a calculated one from the Alexandria database"}, "ground_state": {"method": "r²SCAN", "program": "dft", "energy_above_hull_meV_per_atom": 84, "magnetic_order": "none"}, "notes_on_the_results": {"notes": ["At Au1, a coarser mesh of k-points changes the gradient by 6%.", "By Löwdin's projections in the DFT code, Au1's d orbitals hold 9.71 electrons, and dxy + dx²−y² − (dxz + dyz)/2 − dz² is −0.01, with z along the axis of Vzz; Au2's d orbitals hold 9.70 electrons, and dxy + dx²−y² − (dxz + dyz)/2 − dz² is −0.02, with z along the axis of Vzz. These counts move charge from anions to cations, so they compare only between sites with like neighbours, and to about 0.03 electron. A positive imbalance makes Vzz more positive, but uneven p orbitals, which aren't counted, often outweigh it.", "The gradient at Au1 and Au2 is less sure than the known error says. Those of linear gold(I) were 11 to 38% too small, and those of square-planar gold(III) up to 1.9 mm/s off, most of all where the measured one is near zero.", "At Sr, Ca and Sn, a coarser mesh of k-points may change the gradient by up to a quarter, or by 0.04 × 10²¹ V/m² where it is small."]}, "run_times": {"this_property": ["r²SCAN single point with electric field gradients (8 atoms, 2,704 k-points): 2.2 min on 4 vCPUs (Intel Xeon).", "r²SCAN single point with electric field gradients on a coarser k-mesh as a check (8 atoms, 1,323 k-points): 46 s on 4 vCPUs (Intel Xeon).", "r²SCAN single point (8 atoms, 500 k-points): 24 s on 4 vCPUs (AMD EPYC).", "Together these used 13 vCPU-minutes."]}}